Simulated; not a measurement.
{"fragment": "SiCl2", "formula": "SiCl2", "face": "CoSi₂(110)", "about": "Part of a network of reactions for the thermal atomic layer deposition of CoSi2 on itself. The slab was cut from the crystal at rev-vdW-DF2's lattice (a = 5.349 Å), and is 7.6 Å thick, with its lowest 60% of atoms held and Co and Si outermost. In rev-vdW-DF2 its surface energy is 16% above that of the lowest face that was tried, (111), at chemical potentials midway between those of the film's equilibria with its two neighbouring solids. In rev-vdW-DF2's tests of this slab with Cl, CO and an adatom, a finer k-mesh than the energies' moved an energy of adsorption by up to 0.03 eV (1.8%), a wider cell (where the site was the same) by 0.02 eV (1.3%), and more held layers by 0.03 eV (1.8%), where the percentages are of those energies' mean size.", "method": "Plane-wave PAW DFT. rev-vdW-DF2 made the structures and vibrations, from starts that learned potentials proposed, and r²SCAN+rVV10, optB88-vdW and RPBE are single points on those structures. optB88-vdW is close kin to rev-vdW-DF2, so their agreement shows little, and RPBE has no dispersion, so it binds large fragments too weakly. A star marks what is adsorbed. Each fragment is alone in its cell on a clean face, where a film that grows is crowded and rough. Energies are electronic, with no zero-point energy unless they say so. The slab is Co30Si60, with its lowest 54 atoms held, in a cell of 1.21 nm² by 25 Å, with a dipole correction. Its k-mesh is 2×2 shifted for structures and 3×3 shifted for energies, which are extrapolated from a Gaussian smearing of 0.2 eV. Each energy had a search for lower electronic states. rev-vdW-DF2's also tested for a magnet, and the other methods have spin only where it found one. Free molecules and solids were relaxed in rev-vdW-DF2 too, in cells and meshes of their own, and each method has one cutoff for them and the slab. Atoms count as bonded within 1.22 times the sum of their covalent radii plus 0.1 Å, and hollows of different stacking aren't told apart. Wavenumbers are with the slab held still, so by the reduced mass the stretch of a bond to one of its atoms is too low, by up to about half where that atom is much the lighter.", "search": "The learned potential PET-MAD relaxed 112 starts, which were made by docking it at random sites. It then tried 64 changes to the lowest. Another learned potential relaxed 144 more starts. DFT relaxed 5 of the proposed structures.", "known_errors": ["Against 9 binding energies of H, O and small molecules on Ru, Rh and Ir, derived from measurements, the mean absolute error was 0.33 eV (29% of the mean size) in rev-vdW-DF2, 0.49 (43%) in r²SCAN+rVV10, 0.33 (29%) in optB88-vdW and 0.29 (25%) in RPBE. In rev-vdW-DF2, all of them were too strong. RPBE's error is mostly that of NH₃ and two alkanes, which it binds too weakly or not at all. In rev-vdW-DF2, 7 differences between them of over 0.2 eV (0.61 on average) were 25% off, and 100% had the right sign. So rev-vdW-DF2 missed our pass mark (0.2 eV and 25%, with differences under 50% off and 85% right in sign). Trends between faces are barely tested. No measured case had a halogen, a precursor or a large ligand, or was on Mo or a compound.", "A random 75 early fragments were searched again, about three times as hard and from another seed. In rev-vdW-DF2 that found a state over 0.1 eV lower (3% of a mean formation energy) in 6 of them, by at most 0.8 eV. The larger ones among them had had about 50 to 65 starts on PET-MAD, where later ones have 112."], "first_starts_that_became_something_else_on_PET-MAD": {"SiCl* + Cl*": 13, "2 Cl* + Si*": 3}, "adsorption_energy_eV": {"reaction": "SiCl2(g) → SiCl2*", "rev-vdW-DF2": -2.17, "r²SCAN+rVV10": -2.61, "optB88-vdW": -2.15, "RPBE": -1.51, "range": "1.10 eV, 52% of their mean size (0.46 eV without RPBE)", "signs": "agree"}, "formation_energy_eV": {"reaction": "2 HCl(g) + SiH4(g) → SiCl2* + 3 H2(g)", "rev-vdW-DF2": -2.37, "r²SCAN+rVV10": -2.52, "optB88-vdW": -2.4, "RPBE": -1.6, "range": "0.92 eV, 41% of their mean size (0.15 eV without RPBE)", "signs": "agree"}, "desorption": {"about": "Whole, by detailed balance with an ideal gas, assuming that every collision sticks with no barrier, on 15 sites a nm². It may react sooner. The adsorbate's atoms vibrate harmonically on a rigid slab, with imaginary modes and those under 50 cm⁻¹ raised to that, which understates the entropy of what is loosely bound.", "°C": [200, 300, 400], "rev-vdW-DF2_zero_point_change_on_adsorbing_eV": 0.04, "free_energy_of_adsorption_at_10_Pa_eV": {"rev-vdW-DF2": [-0.88, -0.62, -0.37], "r²SCAN+rVV10": [-1.31, -1.06, -0.81], "optB88-vdW": [-0.85, -0.6, -0.35], "RPBE": [-0.22, 0.04, 0.29]}, "log10_rate_constant_per_s": {"rev-vdW-DF2": [-5.4, -1.6, 1.0], "r²SCAN+rVV10": [-10.1, -5.4, -2.2], "optB88-vdW": [-5.2, -1.4, 1.2], "RPBE": [1.6, 4.2, 6.0], "range": [11.7, 9.6, 8.2], "range_without_RPBE": [4.9, 4.0, 3.4]}}, "in_rev-vdW-DF2": {"bonded": "Si to 1 Co and 1 Si", "bonds_to_the_slab_Å": {"Si2–Co(s)": [2.2], "Si2–Si(s)": [2.42]}, "own_bonds_Å": {"Cl1–Si2": 2.07, "Si2–Cl3": 2.09}, "bader_charge_e": 0.01, "bader_charges_e": {"Cl1": -0.72, "Si2": 1.47, "Cl3": -0.73}, "work_function_eV": {"clean": 5.09, "with_it": 5.3}, "d_band_centre_of_the_bonded_atoms_when_clean_eV": -1.17, "largest_move_of_a_slab_atom_Å": 0.16, "wavenumbers_cm-1": "35 50 62 116 132 188 244 498 524", "poses_and_their_eV_above_it_on_the_structures_mesh": [["Si to 1 Co and 1 Si", 0.0], ["Si to 1 Co", 0.1], ["Cl to 1 Co; Si to 1 Co and 2 Si", 0.17], ["Si to 2 Si", 0.17], ["Si to 1 Co and 2 Si; Cl to 1 Co", 0.23]], "structure_Å": "Cl1 0.00 0.00 3.46; Si2 1.18 -0.71 1.91; Cl3 3.00 -1.14 2.85; Co(s) 0.42 -1.57 0.04; Si(s) 1.08 0.84 0.06"}, "run_times": ["a search for a fragment's poses with the learned potential PET-MAD (93 atoms): 707 s on 16 vCPUs (Intel Xeon).", "relaxations with a learned potential, and not DFT (93 atoms): 17 s on one shared H100.", "rev-vdW-DF2 relaxation of a slab, 6 runs (90 to 93 atoms): 25 to 190 s each on 16 vCPUs (AMD EPYC, Intel Xeon).", "rev-vdW-DF2 single point on a slab, with a search for lower electronic states, 3 runs (90 to 93 atoms): 59 to 470 s each on 16 vCPUs (AMD EPYC, Intel Xeon).", "r²SCAN+rVV10 single point on a slab, with a search for lower electronic states, 2 runs (90 to 93 atoms): 132 to 343 s each on 16 vCPUs (AMD EPYC, Intel Xeon).", "optB88-vdW single point on a slab, with a search for lower electronic states, 2 runs (90 to 93 atoms): 39 to 154 s each on 16 vCPUs (AMD EPYC, Intel Xeon).", "RPBE single point on a slab, with a search for lower electronic states, 2 runs (90 to 93 atoms): 38 to 53 s each on 16 vCPUs (AMD EPYC, Intel Xeon).", "rev-vdW-DF2 force constants of an adsorbate by finite differences in the DFT code (93 atoms): 271 s on 16 vCPUs (AMD EPYC)."]}